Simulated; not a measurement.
{"formula": "Tl2PbZnF6", "space_group": "R-3", "property": "spin–orbit splittings at the band edges", "method": {"name": "r²SCAN with spin–orbit coupling", "program": "dft", "known_error": "In our tests on 11 semiconductors with no atom heavier than tellurium, r²SCAN's split-off energies were typically 5% under the measured ones (in Carrier and Wei, arXiv:cond-mat/0403409), while its gaps are usually too narrow, and its spin splittings have had only one test against measurement (Sakano et al., arXiv:1205.3005)."}, "notes": ["The bands, and so the gap, were made self-consistent with spin–orbit coupling, with no atom moved.", "The crystal has an inversion, which with time reversal keeps every level twofold, so no band's spins are split.", "Coordinates of k are in the reciprocal axes of the conventional cell.", "The remaining notes are on the crystal's structure and ground state.", "Without spin–orbit coupling, the gap in r²SCAN of a halide of Tl or Pb is typically about 10% too narrow.", "With spin–orbit coupling a gap in r²SCAN is usually too narrow, so it needn't be nearer the real one than the gap without."], "values": {"r²SCAN_gap_without_the_coupling_eV": 3.78, "r²SCAN_gap_with_the_coupling_eV": 3.55, "valence_top_at": "zone-boundary point k = (0, 0.5, 1)", "conduction_bottom_at": "near k = (0.43, −0.21, 1.47)", "valence_spin_splitting_meV": 0, "valence_spin_splitting_coefficient_α_eV_Å": 0, "conduction_spin_splitting_meV": 0, "conduction_spin_splitting_coefficient_α_eV_Å": 0}, "structure": {"cell": {"a": 6.384, "c": 14.556}, "sites": [["Tl", "6c", 0, 0, 0.2597], ["Pb", "3a", 0, 0, 0], ["Zn", "3b", 0, 0, 0.5], ["F", "18f", 0.0442, 0.4656, 0.2498]], "relaxed_in": "r²SCAN", "starting_structure": "a calculated one from the Alexandria database"}, "ground_state": {"method": "r²SCAN", "program": "dft", "energy_above_hull_meV_per_atom": 34, "magnetic_order": "none"}, "notes_on_the_results": {"notes": ["Without the coupling, neither edge is a threefold level that lies clear of the other bands, so no split-off energy is given.", "The remaining notes are on the crystal's structure and ground state.", "The crystal's relaxation began in space group P-1 with 10 atoms in the primitive cell, and ended within 0.03 Å of the higher symmetry of space group R-3."]}, "run_times": {"this_property": ["r²SCAN+SOC single point with band energies (10 atoms, 60 k-points, with a search for the band edges over many further k-points): 19 s on 16 vCPUs (Intel Xeon)."]}}